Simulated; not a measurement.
{"formula": "Ti5V8", "space_group": "R-3m", "property": "Bader charges", "method": {"name": "r²SCAN, with Bader's analysis of the density", "program": "our DFT code", "known_error": "In our tests on over 100 crystals, our DFT code's and VASP's mean charges of an element differed by 0.01 e in the median, and by about 0.3 e at most, in perchlorates, where our DFT code's match a calculation with all the electrons."}, "notes": ["Sites are numbered by element in the order of the structure's list, and are given only where an element's atoms differ by 0.05 e or more.", "A Bader charge is not an oxidation state: in a salt it's usually smaller, and in an alloy it also counts how the atoms share the space.", "Our own script averages the atoms' charges, and gives any maximum of the density on a bond between two like atoms of a non-metal or metalloid to those atoms.", "Electrons between the atoms, as in an electride, count as an atom's unless the density has a maximum there.", "The remaining notes are on the crystal's structure and ground state.", "r²SCAN can give a metal moments that are too large, or that the real one lacks, and can choose the wrong order."], "structure": {"cell": {"a": 4.879, "c": 28.663}, "sites": [["Ti", "3a", 0, 0, 0], ["Ti", "6c", 0, 0, 0.1667], ["Ti", "6c", 0, 0, 0.3516], ["V", "6c", 0, 0, 0.4571], ["V", "18h", 0.1651, 0.8349, 0.7451]], "relaxed_in": "r²SCAN", "starting_structure": "a calculated one from the Open Quantum Materials Database"}, "values": {"mean_charges_e": {"Ti": 0.78, "V": -0.49}, "charges_of_unlike_sites_e": {"Ti1": 0.31, "Ti2": 0.88, "Ti3": 0.92, "V1": -0.11, "V2": -0.61}, "mean_basin_volumes_Å3": {"Ti": 13.1, "V": 16.4}}, "ground_state": {"method": "r²SCAN", "program": "our DFT code", "energy_above_hull_meV_per_atom": 134, "magnetic_order": "ferrimagnetic"}, "run_times": {"this_property": ["Our DFT code, r²SCAN single point with Bader charges (13 atoms, 500 k-points, spin-polarised): 30 s on 16 vCPUs (AMD EPYC)."]}}